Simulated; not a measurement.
{"formula": "Cs2RbNpO5", "space_group": "Immm", "property": "effective masses", "method": {"name": "r²SCAN without spin–orbit coupling or phonons, as the bare bands' conductivity masses, averaged over each edge's carriers at 300 K", "program": "The DFT code and BoltzTraP2 26.3.1"}, "notes": ["A carrier's mass is the harmonic mean over directions.", "The distance to the next band is the least at one k-point, among the states within 0.1 eV of the edge.", "A density-of-states mass gives the effective density of states at 300 K, and can lie under the conductivity mass where a band isn't parabolic.", "Values are capped at 50 mₑ. A heavier mass is only rough, and the interpolation's noise can make it far too light.", "In reality an actinide's 5f bands are much changed by spin–orbit coupling and by correlation, which are left out, so the figures for any edge that is made of them are only a rough guide.", "Coordinates of k are in the reciprocal axes of the conventional cell.", "The remaining notes are on the crystal's structure and ground state.", "Where empty 5f levels set the gap, that in r²SCAN can be far narrower than a hybrid functional's, and we haven't tested it against measurement.", "With spin–orbit coupling a gap in r²SCAN is usually too narrow, so it needn't be nearer the real one than the gap without."], "caution": "Some of these results are doubtful; see the notes after them.", "structure": {"cell": {"a": 4.362, "b": 6.491, "c": 13.701}, "sites": [["Cs", "4i", 0, 0, 0.2743], ["Rb", "2b", 0, 0.5, 0.5], ["Np", "2d", 0.5, 0, 0.5], ["O", "2c", 0.5, 0.5, 0], ["O", "8l", 0, 0.289, 0.1012]], "relaxed_in": "r²SCAN", "starting_structure": "a calculated one from the Alexandria database"}, "values": {"electron_mass_mₑ": "over 50", "electron_masses_by_direction_mₑ": {"along b": "over 50", "along a": "over 50", "along c": "over 50"}, "electron_density_of_states_mass_mₑ": 40, "effective_density_of_conduction_states_at_300_K_per_cm3": 6.4e+21, "conduction_bottom_at": "zone-boundary point k = (0.5, 0, 0.5)", "distance_to_the_next_conduction_band_eV": 0.62, "hole_mass_mₑ": 2.8, "hole_masses_by_direction_mₑ": {"along c": 1.6, "along a": 3.2, "along b": 8.2}, "hole_density_of_states_mass_mₑ": 4.4, "effective_density_of_valence_states_at_300_K_per_cm3": 2.3e+20, "valence_top_at": "zone-boundary point k = (0, 0, 1)", "distance_to_the_next_valence_band_eV": 0.06}, "ground_state": {"method": "r²SCAN", "program": "dft", "energy_above_hull_meV_per_atom": 5, "magnetic_order": "none"}, "notes_on_the_results": {"notes": ["Electrons, whose edge lies at the zone-boundary point k = (0.5, 0, 0.5): 280 mₑ along b, 380 along a and 3500 along c, with a harmonic mean of 470. Their density-of-states mass, with all bands and valleys, is 40.0 mₑ. At the edge's own wavevector, the next band lies 0.65 eV higher. Among the states within 0.1 eV of the edge, that vertical distance falls to about 0.62 eV.", "The gap of these bands, 1.28 eV, is well under HSE06's with spin–orbit coupling, 2.51, so their edges may be other states than the real ones, or have other shapes."], "on_the_method": {"known_error": "We have no test on bands as narrow as its electrons', whose masses depend strongly on the functional, and whose real carriers often hop as small polarons."}}, "run_times": {"this_property": ["r²SCAN single point with band energies, 3 runs (9 atoms, 48 k-points): from 5 s (bands at 2 k-points) to 9 s (bands at 81 k-points) on 4 vCPUs (AMD EPYC), summing to 22 s.", "r²SCAN single point with band energies, 3 runs (9 atoms, 48 k-points): from 6 s (bands at 211 k-points) to 11 s (bands at 320 k-points) on 16 vCPUs (AMD EPYC), summing to 26 s.", "BoltzTraP2, band interpolation and Boltzmann transport (9 atoms, 4 bands, 317 irreducible k-points): 7 s on 4 vCPUs (AMD EPYC).", "Together these used 8.9 vCPU-minutes."]}}